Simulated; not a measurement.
{"formula": "YH2", "space_group": "Fm-3m", "property": "relaxed structure and ground state", "method": {"name": "rev-vdW-DF2", "program": "VASP 6.6.1", "in_general": "The crystal is relaxed with density functional theory in VASP, a plane-wave PAW code, using rev-vdW-DF2, a nonlocal van der Waals functional, with spin. DFT starts from a learned potential's guess (PET-MAD or PET-OMat) where that lies near the starting structure, and from the starting structure too where the guess goes far. A few collinear magnetic orders are tried wherever a moment survives, and the relaxation keeps the starting symmetry unless such an order lowers it. All this is at 0 K, for perfectly ordered crystals, without zero-point energy, spin–orbit coupling or a Hubbard U. VASP gives the energies, forces and stresses, and our own optimiser moves the atoms and the cell, with the stress corrected for the finite cutoff."}, "structure": {"cell": {"a": 5.198}, "sites": [["Y", "4a", 0, 0, 0], ["H", "8c", 0.25, 0.25, 0.25]], "relaxed_in": "rev-vdW-DF2", "starting_structure": "a measured one from the Crystallography Open Database", "before_relaxation": {"space_group": "Fm-3m", "cell": {"a": 5.199}, "sites": [["Y", "4a", 0, 0, 0], ["H", "8c", 0.25, 0.25, 0.25]]}}, "values": {"volume_Å3_per_atom": 11.7, "density_g_per_cm3": 4.3, "formation_energy_eV_per_atom": -0.766, "band_gap_eV": 0.0, "magnetic_order": "none"}, "measured": ["Measured at an unlisted temperature: a = 5.199 Å (Wyckoff, Crystal Structures, volume 1, 1963; COD 9009050). The relaxed volume is 0.1% smaller."], "notes_on_the_results": {"notes": ["Relaxed YH₂: space group Fm-3m, 3 atoms in the primitive cell, 11.70 Å³ per atom, 4.30 g/cm³", "Neighbours: Y has 8 H at 2.25 Å and 12 Y at 3.68 Å [YH₈ cube]. H has 4 Y at 2.25 Å.", "Formation energy: −0.766 eV per atom, from hcp Y (space group P6_3/mmc) and H₂ molecules.", "Magnetism: no moments. No lower state came from starting with parallel spins.", "Band gap (rev-vdW-DF2): none, so it is a metal. The density of states at the Fermi level, averaged over about 0.1 eV, is 0.24 per eV per atom."]}, "run_times": {"this_calculation": ["The learned potential PET-MAD, first guess at the structure, which DFT may not use (3 atoms): 15 s on 4 vCPUs (Intel Xeon).", "VASP, rev-vdW-DF2 single point, 3 runs (3 atoms, light settings): from 12 s (9×9×9 k-mesh) to 19 s (9×9×9 k-mesh, spin-polarised) on 16 vCPUs, summing to 45 s.", "The learned potential PET-OMat, finite-difference Hessian to precondition DFT's relaxation, 2 runs (3 atoms): 10 to 17 s each on 4 vCPUs (Intel Xeon).", "VASP, rev-vdW-DF2 relaxation, 2 runs (3 atoms): 96 s (8×8×8 k-mesh, 3 steps) and 6.3 min (15×15×15 k-mesh, 6 steps) on 16 vCPUs (AMD EPYC).", "VASP, rev-vdW-DF2 single point with band energies (3 atoms, 11×11×11 k-mesh, bands at 108 k-points): 32 s on 16 vCPUs (Intel Xeon).", "Together these used 2.5 vCPU-hours."]}}